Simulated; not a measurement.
{"formula": "KCuZrS3", "space_group": "Cmcm", "property": "point defect", "of": {"defect": "V on Zr's site"}, "method": {"name": "r²SCAN supercell at one k-point, searched from several starting structures in PBEsol, corrected for its size, and set against HSE06's band edges", "program": "VASP 6.6.1, with our DFT code for the band edges and the permittivity, and pydefect 0.10.1 for the correction", "known_error": "Twenty-nine levels of Ti to Cu, nearly all in tetrahedral semiconductors, were 0.2 eV from measured ones on average, but both in gaps of over 3.5 eV were 0.8 too high; formation energies were 0.5 eV off for Schottky and Frenkel pairs, nearly all in halides, and a like calculation of neutral oxygen vacancies was 0.8 eV off."}, "notes": ["Charges from +1 to −3 were calculated, in a supercell of 60 atoms whose images lie 9.8 Å apart. There, at one mean-value k-point, away from Γ, VASP relaxed 29 defect structures with PBEsol, and then, with r²SCAN, the best at each charge that the defect held. A relaxation stops, often at its first step in the second functional, once it is predicted to gain under 4 meV more in the first or 8 meV in the second, and that gain is counted. One that runs out of steps may have up to 50 meV left. The size correction (after Kumagai and Oba) uses a static permittivity of 7 to 56 by axis.", "The remaining notes are on the crystal's structure and ground state.", "r²SCAN puts Cu's and Ag's filled d levels too high, so such a compound's gap is typically 0.6 to 1.1 eV too narrow, and can close."], "caution": "Some of these results are doubtful; see the notes after them.", "structure": {"cell": {"a": 3.753, "b": 14.108, "c": 9.807}, "sites": [["K", "4c", 0, 0.2557, 0.25], ["Cu", "4c", 0, 0.5342, 0.25], ["Zr", "4a", 0, 0, 0], ["S", "4c", 0, 0.9368, 0.25], ["S", "8f", 0, 0.379, 0.5544]], "relaxed_in": "r²SCAN", "starting_structure": "a calculated one from the Materials Project"}, "values": {"host_band_gap_eV": 1.49, "stable_charges": [1, 0, -1, -2], "transition_levels": [{"charges": "+1/0", "above_valence_band_eV": 0.12, "below_conduction_band_eV": 1.37}, {"charges": "0/-1", "above_valence_band_eV": 0.6, "below_conduction_band_eV": 0.88}, {"charges": "-1/-2", "above_valence_band_eV": 1.21, "below_conduction_band_eV": 0.28}], "formation_energy_with_fermi_level_at_valence_band_top_eV": {"+1": 0.63, "0": 0.75, "-1": 1.35, "-2": 2.56}, "formation_energy_with_fermi_level_in_mid_gap_eV": 0.61, "growth_for_these_energies": {"favours_the_defect": "most", "chemical_potentials_from_elements_at_0_K_eV": {"V": -1.58, "Zr": -3.84}, "in_equilibrium_with": ["elemental Cu", "solid V₃S₄ from the Materials Project", "solid K₃Cu₃V₂S₈ (structure by analogy)", "solid K₂CuVS₄ from the Materials Project"]}, "unpaired_electrons": {"+1": 0, "0": 1, "-1": 2, "-2": 3}, "capture_of_a_carrier": {"charge_before": 0, "captures": "electron", "zero_phonon_line_eV": 0.88, "relaxation_energy_eV": 0.49, "mean_phonon_energy_meV": 31, "huang_rhys_factor": 15.9, "classical_barrier_to_nonradiative_capture_eV": 0.08, "emission_peak_if_radiative_eV": null, "emission_width_at_300_K_eV": null}}, "ground_state": {"method": "r²SCAN", "program": "our DFT code", "energy_above_hull_meV_per_atom": 0, "magnetic_order": "none"}, "notes_on_the_results": {"notes": ["Aligned by the mean electrostatic potential, HSE06's valence-band top lies 0.52 eV below r²SCAN's, and its conduction-band bottom 0.11 eV above r²SCAN's, whose gap is 0.86 eV with the supercell's settings. Unless it is said below, a deep level stays put while those edges move, so its depth changes by that edge's shift.", "At a charge of +1, it has 5 S at 2.19 to 2.43 Å and 2 Cu at 2.80 to 2.84 Å, where Zr had 6 S at 2.60 Å and 4 Cu at 3.13 Å (of which 2 Cu are now 3.40 to 3.44 Å away and 1 S is now 3.01 Å away), and lies 0.4 Å off the site. At a charge of 0, with one unpaired electron and 74% of the atoms' spin on one V, it has 5 S at 2.23 to 2.49 Å and 2 Cu at 2.86 Å, where Zr had 6 S at 2.60 Å and 4 Cu at 3.13 Å (of which 2 Cu are now 3.38 Å away and 1 S is now 2.92 Å away), and lies 0.3 Å off the site. At a charge of −1, with two unpaired electrons and 89% of the atoms' spin on one V, it has 6 S at 2.54 to 2.59 Å and 4 Cu at 3.12 to 3.15 Å, where Zr had 6 S at 2.60 Å and 4 Cu at 3.13 Å. At a charge of −2, with three unpaired electrons and 90% of the atoms' spin on one V, it has 6 S at 2.59 Å and 4 Cu at 3.17 Å, where Zr had 6 S at 2.60 Å and 4 Cu at 3.13 Å.", "At a charge of 0 the defect can capture an electron from the conduction-band bottom, which frees 0.88 eV. The atoms then move, by 3.3 amu^½ Å in mass-weighted distance, and give 0.49 eV to phonons, so the emission peaks at 0.39 eV. Of that relaxation, 0.19 eV is the correction for the cell's size, mostly for the ions' polarisation beyond it. The motion and its forces are only those within the cell. By the forces that set off that motion, the phonons' mean energy is 31 meV, and so the Huang–Rhys factor is 16. That makes the band 0.29 eV wide at half its height in the cold, and 0.40 eV at 300 K. The two states' parabolas cross 0.08 eV up, which is the classical barrier to capture without light. Any error in HSE06's gap passes into these energies. Stiff modes rule the phonons' mean energy, so the Huang–Rhys factor is a lower bound. This isn't the light of a transition within V's own d or f shells, which wasn't calculated. By these energies so much of what the capture frees goes to phonons that it would hardly give light, so its peak and width are only for information. In our tests in GaN, this method's emission peaks were 0.15 to 0.9 eV too low.", "Where V has a partly filled d or f shell, its levels are less sure, since r²SCAN misplaces such a shell. That near the conduction-band bottom, and at so high a charge, (−1/−2) may not lie in the gap at all, given the error of the correction for the cell's size.", "With the Fermi level less than 0.21 eV below the conduction-band bottom its energy is below zero, so it would form until it had pushed the Fermi level back.", "The level (+1/0) lies inside r²SCAN's own valence band, and would leave the gap if it moved with that edge to HSE06's. Only the nearest neighbours are listed, so longer bonds may be left out."]}, "run_times": {"this_property": ["Our DFT code, r²SCAN single point (12 atoms, 48 k-points): 14 s on 4 vCPUs (Intel Xeon Platinum 8375C).", "Our DFT code, HSE06 single point with band energies (12 atoms, 81 k-points, bands at 2 k-points): 2.0 min on 16 vCPUs (Intel Xeon).", "Our DFT code, r²SCAN single point with band energies (12 atoms, 80 k-points, bands at 4 k-points): 18 s on 4 vCPUs (Intel Xeon).", "Our DFT code, r²SCAN DFPT Γ-point phonons, permittivity and Born charges with their ground state (12 atoms, 120 k-points, 675-point k-mesh for the density and further k-points of its own for the field's response): 2.8 min on 16 vCPUs (AMD EPYC).", "pydefect, finite-size charge corrections, 29 runs: 2 to 5 s each on 4 vCPUs, summing to 83 s.", "Its runs, timed or not, include those on the perfect crystal, and any on an element, but not those behind its hull of competing phases."]}}